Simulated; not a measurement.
{"material": "TiAl(101) on Al₂O₃(0001) (corundum structure)", "family": "metal films on oxides and halides", "design": {"metal": "TiAl(101)", "substrate": "Al2O3(0001)"}, "interface": "TiAl(101) on Al₂O₃(0001) (corundum structure)", "metal_structure": "L1₀", "model": "A clean film on a clean face, at 0 K. It is strained to a common cell with at least six of its atoms to a layer, and never to a smaller one or a multiple of that, even where the two lattices match, so it usually meets the face at many different sites. The work of adhesion is the work to part them, or twice the metal's surface energy if that is less. The contact angle follows from it by the Young–Dupré equation.", "method": "r²SCAN+rVV10 with PAW at 450 eV, in the DFT code. The learned potential PET-MAD searched for the face's reconstruction and the film's placing, and DFT relaxed the lowest that it found, with the ceramic's lower half held and the film's outer layers rigid. There is no dipole correction. Each material's crystal and surface energy, and an insulator's band edges, were calculated once beforehand, and aren't among this design's timed runs.", "check_against_measurements": {"summary": "The work of adhesion was compared with published wetting, mostly read at second hand (Harding 1970, Ogino 1973, Li 1992, Gladkikh 2015, and others). Nearly all is of liquid drops, whose works were divided by 0.78, the median ratio of the liquids' measured tensions to the calculated surface energies. On 46 pairs, changes were 0.73 J/m² off, against 0.84 for predicting none, but changes of substrate alone were no better than predicting none, and Fe, Co and Ni on silica came out about 1 J/m² too low. So the least change is supported only for a change of metal. A single contact angle, fitted to all pairs, does better, at 0.60. Pairs that reacted in the laboratory were left out, though some are allowed here, such as Ti on MgO. The angle was not scored, and the height and the barrier are unchecked. Three pairs that were found later, on Y₂O₃ and BaTiO₃, were missed by 0.4 to 0.6 J/m², and leave those figures nearly as they are. Only 16 of the listed crystals were compared, so the rest are unchecked, as are films of Sb, Bi and compounds.", "properties": {"work of adhesion": {"bar": "missed, with an error in a change of 0.73 J/m² where at most 0.45 was allowed, and 73% of signs right where 80% were needed", "least_change_taken_as_resolved": "0.8 J/m²"}}, "failed": {"a work of adhesion's change between two substrates": "an error in a change of 0.68 J/m², against a bar of 0.45 and 0.60 for predicting no change"}}, "known_limit": "The work to part is the strained film's, while the metal's surface energy is the unstrained one. The contact angle, the cap on the work of adhesion and any interface energy therefore mix the two, and may be biased where the strain changes the film's area by over 5%, as it does in this cell. The size of that bias wasn't calculated.", "warnings": ["The film is perfectly ordered, and none of its elements is let gather at a face. Its contact angle is only formal."], "work_of_adhesion_J_per_m2": 1.52, "work_to_part_J_per_m2": 1.52, "work_to_part_before_sides_relax_J_per_m2": 2.34, "work_to_part_by_PET_MAD_J_per_m2": 1.22, "given_back_as_sides_relax_J_per_m2": {"film": 0.31, "ceramic": 0.51}, "contact_angle_degrees": 105, "metal_surface_energy_J_per_m2": 2.05, "ceramic_surface_energy_mean_of_both_faces_J_per_m2": 2.13, "first_layer_above_highest_ceramic_atom_angstrom": 2.12, "first_layer_to_nearest_ceramic_atom": {"Al–Al": {"least_angstrom": 2.67, "mean_angstrom": 2.74, "film_atoms": 3, "film_atoms_near_the_least": 3, "near_means_within_angstrom": 0.35}, "Al–O": {"least_angstrom": 2.8, "mean_angstrom": 2.85, "film_atoms": 3, "film_atoms_near_the_least": 3, "near_means_within_angstrom": 0.35}, "Ti–Al": {"least_angstrom": 2.67, "mean_angstrom": 2.69, "film_atoms": 3, "film_atoms_near_the_least": 3, "near_means_within_angstrom": 0.35}, "Ti–O": {"least_angstrom": 2.14, "mean_angstrom": 2.39, "film_atoms": 3, "film_atoms_near_the_least": 2, "near_means_within_angstrom": 0.35}}, "in_the_top_angstrom_of_a_cell_of_the_bare_face": "1 Al and 3 O", "area_angstrom2": 39.1, "film_principal_strains": [-0.0223, -0.0366], "angle_as_laid_between_film_shortest_in_plane_bond_and_face_shortest_repeat_degrees": 30.0, "k_mesh": [5, 3, 1], "electron_barrier_with_HSE06_edges_eV": 4.37, "ceramic_HSE06_gap_on_its_mesh_eV": 8.16, "barrier_range_over_the_middle_atoms_eV": 0.32, "barrier_definition": "The bulk's HSE06 conduction edge, lined up on the electrostatic potential at the slab's middle atoms, less the slab's r²SCAN+rVV10 Fermi level. The range is the span of those atoms' line-ups. That span is between single sites of a thin, relaxed slab, and isn't the mean's error. In 173 test designs the innermost atoms alone moved the mean by at most about 0.25 eV.", "bulk_HSE06_and_r2SCAN_edges_seconds_on_16_CPUs": 27, "crystals": ["TiAl is indexed in P4/mmm, with a = 2.806 Å, c = 4.057 Å, as DFT relaxed it. It started from the Materials Project's entry mp-1953, which PET-MAD relaxed first."], "structure_relaxed_by_PET_MAD": {"cell_angstrom": [[4.752, 0.0, 0.0], [0.0, 8.231, 0.0], [0.0, 0.0, 27.18]], "elements": ["Al", "Al", "O", "O", "O", "O", "O", "O", "Al", "Al", "Al", "Al", "O", "O", "O", "O", "O", "O", "Al", "Al", "Al", "Al", "O", "O", "O", "O", "O", "O", "Al", "Al", "Al", "Al", "O", "O", "O", "O", "O", "O", "Al", "Al", "Ti", "Ti", "Ti", "Al", "Al", "Al", "Ti", "Ti", "Ti", "Al", "Al", "Al", "Ti", "Ti", "Ti", "Al", "Al", "Al", "Ti", "Ti", "Ti", "Al", "Al", "Al"], "positions_angstrom": [[4.75, 2.741, 5.5], [2.374, 6.857, 5.5], [3.876, 1.307, 5.658], [1.5, 5.422, 5.658], [1.678, 2.702, 5.659], [4.054, 6.817, 5.659], [1.569, 0.101, 5.658], [3.945, 4.216, 5.658], [4.75, 8.229, 6.536], [2.374, 4.114, 6.536], [2.375, 1.37, 6.803], [4.751, 5.486, 6.803], [3.273, 8.226, 7.804], [0.897, 4.111, 7.804], [3.118, 2.836, 7.804], [0.742, 6.952, 7.804], [0.735, 1.281, 7.804], [3.111, 5.396, 7.804], [0.0, 2.744, 8.661], [2.376, 6.859, 8.661], [0.005, -0.001, 9.145], [2.369, 4.112, 9.129], [1.472, 2.74, 9.981], [3.849, 6.858, 10.015], [3.991, 4.018, 10.003], [1.663, 8.137, 9.992], [3.993, 1.463, 10.008], [1.657, 5.58, 9.99], [2.366, 1.368, 10.975], [4.764, 5.489, 10.955], [4.732, 2.738, 11.237], [2.393, 6.859, 11.264], [0.876, 1.431, 12.078], [3.24, 5.57, 12.252], [3.069, 0.025, 12.258], [0.676, 4.159, 12.071], [3.198, 2.63, 12.237], [0.8, 6.754, 12.072], [4.798, 8.224, 12.563], [2.331, 4.111, 12.529], [7.917, 2.746, 14.685], [7.928, 5.53, 14.638], [7.901, 8.256, 14.672], [5.544, 1.397, 14.719], [5.548, 4.14, 14.669], [5.547, 6.883, 14.742], [4.718, 2.767, 17.022], [4.709, 5.518, 17.017], [4.696, 8.26, 17.085], [7.082, 1.394, 17.02], [7.084, 4.147, 17.002], [7.081, 6.89, 17.016], [6.286, 2.773, 19.372], [6.286, 5.517, 19.372], [6.286, 8.26, 19.372], [8.662, 1.401, 19.372], [8.662, 4.145, 19.372], [8.662, 6.888, 19.372], [7.824, 2.773, 21.68], [7.824, 5.517, 21.68], [7.824, 8.26, 21.68], [5.448, 1.401, 21.68], [5.448, 4.145, 21.68], [5.448, 6.888, 21.68]]}, "structure_relaxed_by_DFT": {"cell_angstrom": [[4.752, 0.0, 0.0], [0.0, 8.231, 0.0], [0.0, 0.0, 27.18]], "elements": ["Al", "Al", "O", "O", "O", "O", "O", "O", "Al", "Al", "Al", "Al", "O", "O", "O", "O", "O", "O", "Al", "Al", "Al", "Al", "O", "O", "O", "O", "O", "O", "Al", "Al", "Al", "Al", "O", "O", "O", "O", "O", "O", "Al", "Al", "Ti", "Ti", "Ti", "Al", "Al", "Al", "Ti", "Ti", "Ti", "Al", "Al", "Al", "Ti", "Ti", "Ti", "Al", "Al", "Al", "Ti", "Ti", "Ti", "Al", "Al", "Al"], "positions_angstrom": [[4.75, 2.741, 5.5], [2.374, 6.857, 5.5], [3.876, 1.307, 5.658], [1.5, 5.422, 5.658], [1.678, 2.702, 5.659], [4.054, 6.817, 5.659], [1.569, 0.101, 5.658], [3.945, 4.216, 5.658], [4.75, 8.229, 6.536], [2.374, 4.114, 6.536], [2.375, 1.37, 6.803], [4.751, 5.486, 6.803], [3.273, 8.226, 7.804], [0.897, 4.111, 7.804], [3.118, 2.836, 7.804], [0.742, 6.952, 7.804], [0.735, 1.281, 7.804], [3.111, 5.396, 7.804], [0.0, 2.744, 8.661], [2.376, 6.859, 8.661], [0.002, 0.002, 9.14], [2.374, 4.112, 9.12], [1.482, 2.744, 9.983], [3.844, 6.844, 9.994], [3.983, 4.025, 10.01], [1.662, 8.135, 9.958], [3.992, 1.487, 9.992], [1.67, 5.578, 9.989], [2.363, 1.345, 10.958], [4.782, 5.509, 10.926], [4.738, 2.733, 11.232], [2.391, 6.884, 11.259], [0.884, 1.42, 12.057], [3.218, 5.587, 12.317], [3.113, 0.057, 12.146], [0.653, 4.178, 12.039], [3.213, 2.664, 12.302], [0.79, 6.788, 12.036], [4.796, 8.236, 12.64], [2.27, 4.122, 12.544], [8.142, 2.706, 14.515], [8.163, 5.61, 14.445], [8.121, 8.274, 14.957], [5.74, 1.399, 14.852], [5.791, 4.158, 14.911], [5.749, 6.916, 14.889], [4.917, 2.783, 17.148], [4.907, 5.522, 17.144], [4.948, 8.27, 17.236], [7.303, 1.44, 17.134], [7.304, 4.158, 17.074], [7.304, 6.866, 17.135], [6.535, 2.781, 19.482], [6.535, 5.524, 19.482], [6.535, 8.268, 19.482], [8.911, 1.409, 19.482], [8.911, 4.152, 19.482], [8.911, 6.896, 19.482], [8.072, 2.781, 21.79], [8.072, 5.524, 21.79], [8.072, 8.268, 21.79], [5.696, 1.409, 21.79], [5.696, 4.152, 21.79], [5.696, 6.896, 21.79]]}, "notes_on_the_results": {"warnings": ["The ceramic's top, from which the height is taken, is at its highest Al, and 0.36 Å above the bare face's. Of the atoms in its outer 1 Å, 2 of 2 Al have risen by 0.26 to 0.36 Å and 2 of 6 O have risen by 0.17 to 0.18 Å. The rest have kept their heights within 0.1 Å."]}, "run_times": ["search of a film's placings with PET-MAD (64 atoms): 52 s on 16 vCPUs (AMD EPYC).", "r²SCAN+rVV10 relaxation of a slab, 5 runs (24 to 64 atoms): 23 to 357 s each on 16 vCPUs (AMD EPYC, Intel Xeon).", "r²SCAN+rVV10 levels of a slab (64 atoms): 21 s on 16 vCPUs (AMD EPYC)."]}